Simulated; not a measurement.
{"formula": "MnPd4Au3", "space_group": "I4/mmm", "property": "magnetic moments under pressure", "method": {"name": "r²SCAN, from cells of slightly less and more volume with the shape and atoms relaxed, at 0 K", "program": "dft", "known_error": "In our tests of r²SCAN on three strongly magnetic metals, the net moment's fall with pressure was within 12% of the measured one in two of them, but three times too small in YFe₂, and in 29 crystals whose d ln m/d ln V was 1 or more, another meta-GGA found no magnetic order in half, and typically differed by a factor of two in the rest."}, "notes": ["The values leave out spin–orbit coupling.", "The remaining notes are on the crystal's structure and ground state.", "A non-collinear magnetic order, of which none was calculated, may be lower.", "r²SCAN can give a metal moments that are too large, or that the real one lacks, and can choose the wrong order."], "caution": "The crystal's structure or ground state is in some doubt; see the notes after the results.", "structure": {"cell": {"a": 4.048, "c": 15.467}, "sites": [["Mn", "2a", 0, 0, 0], ["Pd", "8g", 0, 0.5, 0.1213], ["Au", "2b", 0, 0, 0.5], ["Au", "4e", 0, 0, 0.2511]], "relaxed_in": "r²SCAN", "starting_structure": "a calculated one from the Alexandria database"}, "values": {"log_moment_slope_with_log_volume": 0.07, "hydrostatic_bulk_modulus_GPa": 162}, "ground_state": {"method": "r²SCAN", "program": "dft", "energy_above_hull_meV_per_atom": 6, "magnetic_order": "ferromagnetic", "kind_of_order_is_decided_in_this_method": false}, "notes_on_the_results": {"notes": ["With 2% less and more volume (steps of 0.02 in ln V), and the shape and atoms relaxed, in the same magnetic order, the pressure changes by +3.41 and −3.05 GPa, which is a bulk modulus of 162 GPa. Each 1% of volume changes a by 0.39% and c by 0.22%.", "The integral of the spin density's size, which is 0.64 μB per atom, changes by −0.13% when squeezed and by +0.13% when stretched, so d ln m/d ln V is 0.07. The net moment changes by −0.006 and +0.006 μB per formula unit.", "The remaining notes are on the crystal's structure and ground state.", "The magnetic order is undecided, since the lowest states are too close to rank with confidence."]}, "run_times": {"this_property": ["r²SCAN relaxation in a fixed cell, 7 runs (8 atoms, 800 k-points, spin-polarised): from 12 s (3 steps) to 37 s (1 step) on 16 vCPUs, summing to 2.4 min."]}}